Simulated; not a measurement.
{"formula": "Sr2Pt4ZnAs3", "space_group": "P-4m2", "property": "optical response and colour of a metal", "method": {"name": "r²SCAN", "program": "dft", "known_error": "In our tests on 21 metals, its reflectance near 633 nm missed the measured one by 4 percentage points in the median, but by 19 to 28 in copper, TiN and AuAl₂, and in an earlier test by 38 in VN."}, "notes": ["The spectrum is that of independent particles, without local fields or spin–orbit coupling. The free electrons' damping isn't calculated, but taken as 0.1 eV. The transitions between bands are smeared by 0.1 eV, and their lifetimes, which would smooth peaks and dips, are left out.", "A reflectance is a flat surface's at normal incidence, and the colour is that of its mirror reflection in daylight. They and ε are means over polarisations. The film is free-standing and has that mean ε, and the sunlight is AM1.5G. The sphere is far smaller than the wavelength, and a value for a range is a mean over photon energy. The dip is the lowest clear local minimum from 390 to 750 nm, and its place is only rough.", "The lowest plasmon is taken as the first energy at which ε₁ rises through zero with an ε₂ under 2, or under 5 if that zero is sharp. The strongest peak of energy loss can lie far higher. Over 8 eV ε₁ often grazes zero, so the plasmon can be many eV wide, and another zero could have counted. Its energy hasn't been tested against measurement."], "structure": {"cell": {"a": 4.448, "c": 9.98}, "sites": [["Sr", "2g", 0, 0.5, 0.251], ["Pt", "1a", 0, 0, 0], ["Pt", "1b", 0.5, 0.5, 0], ["Pt", "2g", 0, 0.5, 0.6208], ["Zn", "1c", 0.5, 0.5, 0.5], ["As", "1d", 0, 0, 0.5], ["As", "2g", 0, 0.5, 0.8721]], "relaxed_in": "r²SCAN", "starting_structure": "a calculated one from the Alexandria database"}, "values": {"unscreened_plasma_energy_of_free_electrons_eV": 4.16, "least_unscreened_plasma_energy_over_polarisations_eV": 3.4, "polarisation_of_plasmon_and_onset": "across c", "lowest_plasmon_eV": 14.2, "interband_onset_eV": null, "reflectance_percent": {"450 nm": 43, "550 nm": 51, "633 nm": 49, "650 nm": 50}, "permittivity_at_633_nm": {"ε1": -0.7, "ε2": 14}, "dip_in_reflectance": {"wavelength_nm": 420, "reflectance_percent": 32}, "interband_ε2": {"0.5 eV": 48, "0.75 eV": 17, "1 eV": 20, "1.25 eV": 19, "1.5 eV": 17, "2 eV": 13, "3 eV": 7.9, "5 eV": 5.4}, "plasmonic_quality_−ε1/ε2_at_633_nm": 0.05, "colour_CIELAB": {"L*": 76, "a*": -6, "b*": 8, "C*": 10}, "sunlight_absorbed_by_an_opaque_piece_percent": 46, "daylight_through_a_10_nm_film_percent": 33, "width_of_hyperbolic_range_eV": 0.0, "absorption_of_a_small_sphere_in_water_um2_per_um3": {"400 to 700 nm": 22, "700 to 1350 nm": 7.8}, "mean_interband_ε2_from_800_to_2500_nm": 20}, "ground_state": {"method": "r²SCAN", "program": "dft", "energy_above_hull_meV_per_atom": 95, "magnetic_order": "none"}, "notes_on_the_results": {"notes": ["The free electrons' plasma energy is 4.16 eV (4.5 across c and 3.4 along c). The plasmon is given for light polarised across c, where the crystal conducts best. That polarisation's ε₁ first rises through zero at 1.53 eV, but with an ε₂ of 15 that is too damped to count as a plasmon. The lowest zero that is sharp, or has little loss, is the plasmon at 14.20 eV. By axis, the lowest plasmons are: none under 8 eV (a zero at 1.53 eV is too damped) across c and 2.84 eV along c.", "Up to 8 eV, the mean ε₂ of the transitions between bands has local peaks of 10 at 3.2 eV and 7.4 at 5.8 eV. For light polarised across c, the ε₂ of the transitions between bands is already over 1 at 0.3 eV, the lowest energy that is looked at, so no onset is given. A clear window, in which it stays under 1 just above the plasmon, is looked for only where the plasmon lies under 5 eV.", "At 633 nm, by axis, ε is 2.8 + 13i across c and −7.7 + 15i along c. Depending on the polarisation, it reflects 43% across c and 61% along c, a contrast of 19 points by the unrounded values.", "Between 0.5 and 5 eV, a small sphere of it in water absorbs with its most prominent peak at 2.75 eV, where its cross-section for each volume is 35 μm² per μm³ and ε is −1.3 + 4.1i. By 5 eV that cross-section has risen further, to 47. The sphere's plasmon needs ε₁ near −3.5 and a small ε₂.", "From 1.54 eV to 2.55 eV, ε₁ is negative for one polarisation and positive for another, and that is the widest of several such stretches. But to count as hyperbolic it has to be larger in size than ε₂ in both, and no such range is 0.05 eV wide. Within that stretch it comes nearest at 2.24 eV, where ε is 4.2 + 14i across c and −8.5 + 10i along c."]}, "run_times": {"this_property": ["r²SCAN single point with independent-particle optics (10 atoms, 294 k-points, 147-point k-mesh for the optics, 165 bands, k·p interpolation between the k-points): 1.8 min on 4 vCPUs (AMD EPYC)."]}}